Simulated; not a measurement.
{"material": "amorphous SiO₂ on Si₃Ge", "family": "amorphous insulators on silicon, germanium and other cubic channels", "design": {"channel": "Si3Ge", "host": "Si", "guest": null, "share": 0.4, "nitrogen": 0}, "what": "one periodic stack of amorphous SiO₂ and Si₃Ge(001), with two interfaces", "formula": "Ge24O104Si108", "method": "A stack is periodic, with two abrupt interfaces on Si₃Ge(001), and has no native oxide, interlayer, hydrogen or fixed charge. The insulator has just enough extra anions to take the electrons of the faces' cut bonds. The channel is an unstrained, ordered cell of eight atoms, and not a random alloy. The insulator was melted and quenched between the faces by the learned potential PET-MAD, with every mass set to 25 u, under restraints that keep the channel whole, its back bonds free of anions, the anions apart and the film unpolarised. Then r²SCAN relaxed it for up to about eight steps at one k-point, with the channel's inner planes held, and lined up the two sides by the potentials at their atoms. The insulator's edges are medians over 6 cells of the glass alone, which PET-MAD quenched and r²SCAN relaxed. They are from PBE0 with 1/ε∞ of exact exchange, in one snapshot of PET-MAD's zero-point and 300 K vibrations. The channel's edges are HSE06's at r²SCAN's lattice, with the valence edge raised as spin–orbit coupling raises r²SCAN's. The code is our DFT code, but for the channel's lattice and spin–orbit shift and the glass's ε∞, which are VASP's.", "check_against_measurements": {"summary": "This method failed its check, against internal photoemission from one group on 12 channels and photoemission from seven groups on silicon. Between channels, a change in the insulator's conduction edge over the channel's valence edge was 0.68 eV off (root mean square), where 0.5 was allowed and predicting no change gives 0.70. A change of insulator was 0.69 eV off for electrons, against 0.64, and 0.87 for holes, against 0.92. Without silica, both were about twice as far off as predicting no change. Against internal photoemission, the conduction edges of insulators other than silica lay 0.5 eV too low on silicon, on average, and 0.5 eV too high on germanium. Barriers for holes were 0.7 eV too high on average, and Al₂O₃'s and HfO₂'s on silicon 0.9 to 2.3 eV too high. Nine of the alloy channels weren't compared, SiGe among them. The channel's gap, which the barrier for electrons subtracts, is unchecked, as are the density, the permittivity and the bonds.", "properties": {}}, "caveats": ["The potential feels no long-range field, and it sets where the ions near the interface end up, and so the interface's dipole. Melting eight pairs again in r²SCAN moved their mean barriers by up to 0.7 eV, and the standard errors leave that out.", "A stack has a gap if r²SCAN gives it over 0.3 eV at its one k-point. The others are averaged in, and the mean is unsound if they are the majority.", "By our own rule, a cell is partly crystallised if its cations' strongest Bragg peak is over half a perfect crystal's. Glassy ones have 0.15 to 0.4 of it, and some lie between.", "The hybrid's gaps of these glasses can miss those of real films by about 2 eV either way. Silica's is 9.9 eV against a measured 8.9 (Afanas'ev and Stesmans, 2000)."], "against_photoemission": "This very pair wasn't compared. In the check's SiO₂ on Si, the insulator's conduction edge over the channel's valence edge is 0.11 eV below the median of 3 series of measurements (whose values span 0.2 eV), and the barrier for holes is 1.13 eV above the median of 5 series of measurements (whose values span 0.5 eV). This design may miss by another amount.", "this_stack": {"electron_barrier_ev": 3.213, "hole_barrier_ev": 5.701, "r2scan_gap_at_one_k_point_ev": 1.225}, "mean_of_all_stacks": {"electron_barrier_ev": 3.341, "hole_barrier_ev": 5.574, "percent_with_a_gap": 80.0}, "partly_crystallised": false, "strongest_bragg_peak_of_the_cations": 0.263, "mean_atom_of_the_channel_faces": {"bonds_to_insulator_anions": 2.0, "bonds_to_insulator_cations": 0.0, "bonds_along_the_face": 0.0, "share_with_under_four_bonds": 0.0}, "largest_force_left_ev_angstrom": 0.046, "quench_ps": 13.8, "structure_from_learned_potential": {"lattice_angstrom": [[10.99, 0.0, 0.0], [0.0, 10.99, 0.0], [0.0, 0.0, 32.931]], "sites_fractional": [["Si", 0.0293, 0.0331, 0.4176], ["Si", 0.2109, 0.2574, 0.4236], ["Si", 0.977, 0.4831, 0.4179], ["Si", 0.2873, 0.7872, 0.421], ["Si", 0.4872, 0.9968, 0.4122], ["Si", 0.7773, 0.2734, 0.4208], ["Si", 0.5224, 0.5108, 0.4105], ["Si", 0.7059, 0.7405, 0.4155], ["Ge", 0.1121, 0.378, 0.3741], ["Si", 0.3692, 0.1475, 0.3808], ["Ge", 0.1315, 0.8795, 0.3794], ["Si", 0.3718, 0.6287, 0.378], ["Ge", 0.6327, 0.3651, 0.3747], ["Si", 0.8811, 0.1325, 0.3777], ["Ge", 0.6179, 0.882, 0.3711], ["Si", 0.8739, 0.6381, 0.381], ["Si", 0.9973, 0.2485, 0.3323], ["Ge", 0.255, 0.0087, 0.3355], ["Si", 0.0023, 0.7528, 0.3368], ["Ge", 0.249, 0.5033, 0.3348], ["Si", 0.4985, 0.2492, 0.3344], ["Ge", 0.7565, 0.0062, 0.3341], ["Si", 0.495, 0.7466, 0.3327], ["Ge", 0.7566, 0.5057, 0.3348], ["Si", 0.1236, 0.1264, 0.292], ["Si", 0.3764, 0.3736, 0.292], ["Si", 0.1236, 0.6264, 0.292], ["Si", 0.3764, 0.8736, 0.292], ["Si", 0.6236, 0.1264, 0.292], ["Si", 0.8764, 0.3736, 0.292], ["Si", 0.6236, 0.6264, 0.292], ["Si", 0.8764, 0.8736, 0.292], ["Si", 0.9986, 0.0014, 0.2512], ["Si", 0.2514, 0.2486, 0.2512], ["Si", 0.9986, 0.5014, 0.2512], ["Si", 0.2514, 0.7486, 0.2512], ["Si", 0.4986, 0.0014, 0.2512], ["Si", 0.7514, 0.2486, 0.2512], ["Si", 0.4986, 0.5014, 0.2512], ["Si", 0.7514, 0.7486, 0.2512], ["Ge", 0.1236, 0.3736, 0.2095], ["Si", 0.3764, 0.1264, 0.2095], ["Ge", 0.1236, 0.8736, 0.2095], ["Si", 0.3764, 0.6264, 0.2095], ["Ge", 0.6236, 0.3736, 0.2095], ["Si", 0.8764, 0.1264, 0.2095], ["Ge", 0.6236, 0.8736, 0.2095], ["Si", 0.8764, 0.6264, 0.2095], ["Si", 0.9986, 0.2486, 0.1669], ["Ge", 0.2514, 0.0014, 0.1669], ["Si", 0.9986, 0.7486, 0.1669], ["Ge", 0.2514, 0.5014, 0.1669], ["Si", 0.4986, 0.2486, 0.1669], ["Ge", 0.7514, 0.0014, 0.1669], ["Si", 0.4986, 0.7486, 0.1669], ["Ge", 0.7514, 0.5014, 0.1669], ["Si", 0.1236, 0.1264, 0.1252], ["Si", 0.3764, 0.3736, 0.1252], ["Si", 0.1236, 0.6264, 0.1252], ["Si", 0.3764, 0.8736, 0.1252], ["Si", 0.6236, 0.1264, 0.1252], ["Si", 0.8764, 0.3736, 0.1252], ["Si", 0.6236, 0.6264, 0.1252], ["Si", 0.8764, 0.8736, 0.1252], ["Si", 0.0045, 0.0046, 0.0829], ["Si", 0.2491, 0.2483, 0.0806], ["Si", 0.0015, 0.498, 0.0813], ["Si", 0.2483, 0.7505, 0.084], ["Si", 0.4984, 0.006, 0.0857], ["Si", 0.7536, 0.2507, 0.081], ["Si", 0.5028, 0.4943, 0.0858], ["Si", 0.7587, 0.7414, 0.0895], ["Ge", 0.1214, 0.3718, 0.0345], ["Si", 0.3877, 0.1304, 0.0394], ["Ge", 0.1354, 0.8831, 0.0389], ["Si", 0.3795, 0.6212, 0.0477], ["Ge", 0.6181, 0.3738, 0.0389], ["Si", 0.8909, 0.1338, 0.0394], ["Ge", 0.628, 0.865, 0.0542], ["Si", 0.8784, 0.6359, 0.0437], ["Si", 0.0139, 0.2372, 0.9868], ["Ge", 0.3201, 0.9645, 0.9958], ["Si", 0.975, 0.7851, 0.0028], ["Ge", 0.2755, 0.4999, 0.9975], ["Si", 0.473, 0.2769, 0.9931], ["Ge", 0.7637, 0.9769, 0.0131], ["Si", 0.511, 0.7431, 0.0114], ["Ge", 0.7173, 0.5447, 0.0041], ["Si", 0.9373, 0.6114, 0.7397], ["O", 0.8216, 0.3627, 0.8913], ["O", 0.9497, 0.729, 0.8369], ["Si", 0.2163, 0.2546, 0.7819], ["Si", 0.4823, 0.9566, 0.7369], ["Si", 0.5252, 0.387, 0.5788], ["O", 0.8187, 0.8844, 0.7902], ["Si", 0.9114, 0.8687, 0.8293], ["Si", 0.9777, 0.6182, 0.8683], ["O", 0.1076, 0.5672, 0.604], ["O", 0.5896, 0.216, 0.7869], ["Si", 0.3257, 0.5988, 0.8408], ["O", 0.1219, 0.942, 0.7416], ["O", 0.1927, 0.7937, 0.6847], ["Si", 0.1601, 0.4643, 0.488], ["O", 0.9086, 0.5572, 0.5618], ["Si", 0.7501, 0.7139, 0.5022], ["O", 0.4386, 0.4721, 0.6943], ["Si", 0.2864, 0.9538, 0.9049], ["O", 0.822, 0.9183, 0.8659], ["O", 0.2618, 0.4798, 0.8587], ["O", 0.1249, 0.1386, 0.4341], ["Si", 0.0327, 0.4805, 0.5706], ["Si", 0.3105, 0.8943, 0.5763], ["O", 0.2601, 0.5584, 0.5065], ["Si", 0.329, 0.6904, 0.5065], ["Si", 0.4759, 0.2522, 0.8152], ["O", 0.7487, 0.1413, 0.7334], ["O", 0.7412, 0.7309, 0.5516], ["O", 0.9663, 0.8771, 0.6824], ["O", 0.1189, 0.1592, 0.9609], ["Si", 0.3884, 0.5181, 0.6508], ["O", 0.8111, 0.1885, 0.598], ["O", 0.3785, 0.9231, 0.8662], ["O", 0.6309, 0.498, 0.9011], ["Si", 0.9222, 0.9952, 0.6576], ["O", 0.5983, 0.051, 0.5969], ["O", 0.9221, 0.3109, 0.7276], ["Si", 0.7116, 0.1009, 0.6229], ["Si", 0.7525, 0.3105, 0.6201], ["O", 0.2298, 0.825, 0.9208], ["O", 0.3471, 0.0142, 0.9449], ["O", 0.8531, 0.6004, 0.8933], ["O", 0.5086, 0.3557, 0.8476], ["O", 0.0681, 0.4305, 0.6786], ["O", 0.4119, 0.8773, 0.7024], ["Si", 0.1255, 0.447, 0.6345], ["O", 0.5753, 0.1286, 0.5222], ["O", 0.6879, 0.7833, 0.4631], ["Si", 0.1601, 0.7013, 0.9347], ["O", 0.5082, 0.4619, 0.4572], ["O", 0.0177, 0.733, 0.7411], ["O", 0.4719, 0.6615, 0.4984], ["O", 0.0655, 0.5266, 0.4555], ["Si", 0.6278, 0.1031, 0.9441], ["O", 0.3902, 0.0134, 0.5615], ["O", 0.2218, 0.3457, 0.4646], ["Si", 0.1092, 0.168, 0.9102], ["O", 0.5853, 0.5501, 0.7534], ["Si", 0.7146, 0.0209, 0.8675], ["O", 0.7257, 0.213, 0.4629], ["O", 0.3896, 0.8934, 0.426], ["Si", 0.6136, 0.1964, 0.7386], ["O", 0.6058, 0.6561, 0.9863], ["O", 0.1948, 0.1101, 0.7885], ["O", 0.4421, 0.1309, 0.8406], ["O", 0.4654, 0.2497, 0.5785], ["O", 0.1488, 0.3042, 0.8946], ["O", 0.9635, 0.1073, 0.7656], ["Si", 0.0221, 0.917, 0.5778], ["O", 0.2475, 0.5972, 0.9541], ["O", 0.6134, 0.0164, 0.9036], ["O", 0.1367, 0.3211, 0.8157], ["O", 0.933, 0.2942, 0.952], ["O", 0.9673, 0.9696, 0.4567], ["O", 0.9422, 0.1147, 0.6853], ["Si", 0.5026, 0.1107, 0.5647], ["O", 0.9651, 0.9724, 0.5366], ["O", 0.7666, 0.1547, 0.8654], ["O", 0.3311, 0.7748, 0.547], ["O", 0.2687, 0.7002, 0.8161], ["O", 0.0812, 0.4291, 0.5275], ["O", 0.2606, 0.7569, 0.4686], ["Si", 0.6831, 0.5988, 0.7863], ["O", 0.3412, 0.8729, 0.6242], ["O", 0.6161, 0.8986, 0.7469], ["O", 0.6696, 0.2206, 0.6503], ["O", 0.8308, 0.4131, 0.6431], ["Si", 0.5739, 0.4705, 0.7123], ["O", 0.3793, 0.3834, 0.9789], ["O", 0.0293, 0.5032, 0.7525], ["O", 0.4192, 0.9559, 0.7829], ["O", 0.1667, 0.9169, 0.5716], ["Si", 0.8521, 0.6831, 0.5812], ["O", 0.7633, 0.9972, 0.4968], ["O", 0.6198, 0.6216, 0.4125], ["O", 0.9715, 0.1471, 0.8949], ["O", 0.0963, 0.6548, 0.8941], ["Si", 0.7758, 0.4874, 0.9118], ["O", 0.5251, 0.2074, 0.9528], ["Si", 0.8498, 0.2257, 0.9075], ["Si", 0.5504, 0.5356, 0.4978], ["Si", 0.1372, 0.3988, 0.8567], ["Si", 0.0768, 0.8349, 0.712], ["O", 0.9979, 0.005, 0.6161], ["Si", 0.0778, 0.0247, 0.7793], ["Si", 0.7938, 0.5481, 0.66], ["O", 0.6084, 0.3307, 0.7198], ["O", 0.1653, 0.3029, 0.7385], ["Si", 0.0497, 0.3846, 0.7245], ["O", 0.9569, 0.7861, 0.5858], ["O", 0.4735, 0.4807, 0.6125], ["Si", 0.8944, 0.9285, 0.4966], ["O", 0.374, 0.6644, 0.6567], ["O", 0.5124, 0.4488, 0.5347], ["O", 0.8186, 0.613, 0.7687], ["O", 0.5675, 0.0405, 0.4505], ["O", 0.2688, 0.438, 0.642], ["Si", 0.5712, 0.4854, 0.857], ["O", 0.0198, 0.4865, 0.851], ["O", 0.8749, 0.3816, 0.4331], ["Si", 0.6743, 0.866, 0.7901], ["O", 0.7771, 0.9895, 0.6461], ["O", 0.4186, 0.8338, 0.988], ["O", 0.0475, 0.7266, 0.9651], ["O", 0.6948, 0.5752, 0.4968], ["O", 0.5119, 0.0965, 0.7228], ["O", 0.6342, 0.014, 0.9826], ["O", 0.1888, 0.0571, 0.8907], ["O", 0.8688, 0.8765, 0.9866], ["O", 0.4669, 0.5899, 0.8523], ["O", 0.6132, 0.9606, 0.8284], ["O", 0.0497, 0.3621, 0.6015], ["O", 0.8857, 0.7784, 0.4958], ["O", 0.6596, 0.5358, 0.6789], ["O", 0.7925, 0.6486, 0.6244], ["O", 0.0314, 0.9474, 0.8185], ["Si", 0.66, 0.0947, 0.4839], ["Si", 0.8922, 0.1677, 0.7281], ["O", 0.6791, 0.5079, 0.8243], ["Si", 0.4512, 0.9892, 0.8299], ["O", 0.3596, 0.2878, 0.787], ["O", 0.888, 0.593, 0.6939], ["O", 0.67, 0.3795, 0.587], ["Si", 0.3313, 0.8024, 0.6676], ["O", 0.7575, 0.1685, 0.9417], ["O", 0.7885, 0.4951, 0.96], ["O", 0.6378, 0.7309, 0.803]]}, "structure_after_r2scan": {"lattice_angstrom": [[10.99, 0.0, 0.0], [0.0, 10.99, 0.0], [0.0, 0.0, 32.931]], "sites_fractional": [["Si", 0.0294, 0.0313, 0.4176], ["Si", 0.2109, 0.2539, 0.4212], ["Si", 0.975, 0.4816, 0.417], ["Si", 0.288, 0.7856, 0.4199], ["Si", 0.4841, 0.9955, 0.411], ["Si", 0.7767, 0.2725, 0.4201], ["Si", 0.5216, 0.5101, 0.4091], ["Si", 0.7035, 0.7389, 0.4147], ["Ge", 0.1103, 0.3775, 0.3732], ["Si", 0.3688, 0.1474, 0.3803], ["Ge", 0.1301, 0.8777, 0.3796], ["Si", 0.3711, 0.6282, 0.3776], ["Ge", 0.6317, 0.3636, 0.3741], ["Si", 0.8808, 0.1307, 0.3781], ["Ge", 0.6165, 0.8817, 0.3705], ["Si", 0.8741, 0.6392, 0.3814], ["Si", 0.9959, 0.2467, 0.3319], ["Ge", 0.2546, 0.0079, 0.3354], ["Si", 0.002, 0.7521, 0.3363], ["Ge", 0.2489, 0.5027, 0.3341], ["Si", 0.498, 0.248, 0.3336], ["Ge", 0.7565, 0.006, 0.3336], ["Si", 0.4948, 0.7456, 0.3322], ["Ge", 0.7572, 0.5058, 0.3347], ["Si", 0.1236, 0.1264, 0.292], ["Si", 0.3764, 0.3736, 0.292], ["Si", 0.1236, 0.6264, 0.292], ["Si", 0.3764, 0.8736, 0.292], ["Si", 0.6236, 0.1264, 0.292], ["Si", 0.8764, 0.3736, 0.292], ["Si", 0.6236, 0.6264, 0.292], ["Si", 0.8764, 0.8736, 0.292], ["Si", 0.9986, 0.0014, 0.2512], ["Si", 0.2514, 0.2486, 0.2512], ["Si", 0.9986, 0.5014, 0.2512], ["Si", 0.2514, 0.7486, 0.2512], ["Si", 0.4986, 0.0014, 0.2512], ["Si", 0.7514, 0.2486, 0.2512], ["Si", 0.4986, 0.5014, 0.2512], ["Si", 0.7514, 0.7486, 0.2512], ["Ge", 0.1236, 0.3736, 0.2095], ["Si", 0.3764, 0.1264, 0.2095], ["Ge", 0.1236, 0.8736, 0.2095], ["Si", 0.3764, 0.6264, 0.2095], ["Ge", 0.6236, 0.3736, 0.2095], ["Si", 0.8764, 0.1264, 0.2095], ["Ge", 0.6236, 0.8736, 0.2095], ["Si", 0.8764, 0.6264, 0.2095], ["Si", 0.9986, 0.2486, 0.1669], ["Ge", 0.2514, 0.0014, 0.1669], ["Si", 0.9986, 0.7486, 0.1669], ["Ge", 0.2514, 0.5014, 0.1669], ["Si", 0.4986, 0.2486, 0.1669], ["Ge", 0.7514, 0.0014, 0.1669], ["Si", 0.4986, 0.7486, 0.1669], ["Ge", 0.7514, 0.5014, 0.1669], ["Si", 0.1236, 0.1264, 0.1252], ["Si", 0.3764, 0.3736, 0.1252], ["Si", 0.1236, 0.6264, 0.1252], ["Si", 0.3764, 0.8736, 0.1252], ["Si", 0.6236, 0.1264, 0.1252], ["Si", 0.8764, 0.3736, 0.1252], ["Si", 0.6236, 0.6264, 0.1252], ["Si", 0.8764, 0.8736, 0.1252], ["Si", 0.0052, 0.0033, 0.0823], ["Si", 0.2469, 0.2477, 0.0802], ["Si", 0.0003, 0.4971, 0.0811], ["Si", 0.2479, 0.7493, 0.084], ["Si", 0.4988, 0.005, 0.0859], ["Si", 0.7532, 0.2498, 0.0812], ["Si", 0.5022, 0.4929, 0.086], ["Si", 0.7577, 0.7413, 0.0895], ["Ge", 0.116, 0.3689, 0.0331], ["Si", 0.3844, 0.1262, 0.0396], ["Ge", 0.1323, 0.8772, 0.0381], ["Si", 0.3771, 0.6181, 0.0481], ["Ge", 0.6164, 0.3709, 0.039], ["Si", 0.886, 0.1298, 0.0386], ["Ge", 0.6237, 0.8614, 0.0541], ["Si", 0.8743, 0.632, 0.0433], ["Si", 0.0043, 0.2328, 0.9859], ["Ge", 0.3152, 0.9594, 0.9964], ["Si", 0.97, 0.7798, 0.0028], ["Ge", 0.2735, 0.4949, 0.9988], ["Si", 0.4701, 0.272, 0.9944], ["Ge", 0.7597, 0.9716, 0.0129], ["Si", 0.5067, 0.7395, 0.0114], ["Ge", 0.7111, 0.5423, 0.0043], ["Si", 0.9305, 0.5903, 0.7383], ["O", 0.802, 0.3502, 0.8904], ["O", 0.9374, 0.715, 0.8377], ["Si", 0.2011, 0.2359, 0.7814], ["Si", 0.4698, 0.9399, 0.7362], ["Si", 0.5208, 0.3765, 0.5767], ["O", 0.8061, 0.8686, 0.7902], ["Si", 0.8972, 0.8537, 0.8298], ["Si", 0.9666, 0.6039, 0.8691], ["O", 0.0989, 0.5503, 0.6039], ["O", 0.5747, 0.2027, 0.7853], ["Si", 0.3118, 0.5845, 0.8358], ["O", 0.1054, 0.9244, 0.7414], ["O", 0.1814, 0.7847, 0.6825], ["Si", 0.1616, 0.4579, 0.486], ["O", 0.9069, 0.5434, 0.5588], ["Si", 0.7487, 0.7081, 0.5007], ["O", 0.4322, 0.462, 0.691], ["Si", 0.2748, 0.9421, 0.9049], ["O", 0.8073, 0.9036, 0.8661], ["O", 0.2484, 0.4659, 0.8539], ["O", 0.1259, 0.1361, 0.4335], ["Si", 0.03, 0.4659, 0.5683], ["Si", 0.3054, 0.8851, 0.5746], ["O", 0.261, 0.5512, 0.5052], ["Si", 0.3296, 0.6829, 0.5051], ["Si", 0.4617, 0.2367, 0.8142], ["O", 0.7343, 0.1248, 0.7327], ["O", 0.7416, 0.7216, 0.5504], ["O", 0.9515, 0.856, 0.6824], ["O", 0.1081, 0.1528, 0.9598], ["Si", 0.3792, 0.5057, 0.6477], ["O", 0.8052, 0.1718, 0.5946], ["O", 0.3657, 0.9089, 0.8658], ["O", 0.6158, 0.4919, 0.898], ["Si", 0.9131, 0.9742, 0.6567], ["O", 0.5903, 0.0387, 0.5952], ["O", 0.9096, 0.2917, 0.725], ["Si", 0.7072, 0.084, 0.6201], ["Si", 0.7499, 0.2928, 0.6181], ["O", 0.2172, 0.8137, 0.9199], ["O", 0.3362, 0.0045, 0.9444], ["O", 0.8413, 0.5863, 0.8935], ["O", 0.4954, 0.3404, 0.8464], ["O", 0.0622, 0.4063, 0.6765], ["O", 0.4013, 0.8605, 0.7012], ["Si", 0.119, 0.4268, 0.6325], ["O", 0.574, 0.121, 0.5212], ["O", 0.683, 0.7795, 0.4628], ["Si", 0.1503, 0.6897, 0.935], ["O", 0.5071, 0.4578, 0.4555], ["O", 0.0133, 0.7102, 0.7393], ["O", 0.4732, 0.6543, 0.4986], ["O", 0.065, 0.5221, 0.4549], ["Si", 0.6187, 0.0931, 0.944], ["O", 0.3842, 0.0048, 0.5597], ["O", 0.2242, 0.341, 0.4626], ["Si", 0.0992, 0.1578, 0.9094], ["O", 0.5836, 0.536, 0.7488], ["Si", 0.7022, 0.0089, 0.8675], ["O", 0.7231, 0.2128, 0.4625], ["O", 0.388, 0.8932, 0.4267], ["Si", 0.5993, 0.1802, 0.7374], ["O", 0.6015, 0.6537, 0.9858], ["O", 0.1802, 0.0918, 0.7887], ["O", 0.4305, 0.1148, 0.8395], ["O", 0.4592, 0.2399, 0.5767], ["O", 0.1404, 0.2928, 0.8927], ["O", 0.949, 0.0904, 0.7651], ["Si", 0.0182, 0.9036, 0.5771], ["O", 0.2403, 0.5893, 0.9548], ["O", 0.5996, 0.0081, 0.903], ["O", 0.1186, 0.3051, 0.8139], ["O", 0.9228, 0.2872, 0.9502], ["O", 0.9737, 0.9684, 0.4581], ["O", 0.9279, 0.0929, 0.6849], ["Si", 0.4974, 0.1012, 0.5626], ["O", 0.9536, 0.9627, 0.538], ["O", 0.756, 0.141, 0.8636], ["O", 0.3292, 0.7653, 0.5462], ["O", 0.2551, 0.6869, 0.8115], ["O", 0.0854, 0.4196, 0.526], ["O", 0.262, 0.7504, 0.4675], ["Si", 0.6759, 0.5815, 0.7838], ["O", 0.3331, 0.8635, 0.6228], ["O", 0.604, 0.8833, 0.7465], ["O", 0.6703, 0.2023, 0.6489], ["O", 0.8325, 0.3945, 0.64], ["Si", 0.5675, 0.4535, 0.7086], ["O", 0.3764, 0.3781, 0.9797], ["O", 0.0214, 0.4808, 0.7504], ["O", 0.4064, 0.9395, 0.7821], ["O", 0.1619, 0.9069, 0.569], ["Si", 0.8515, 0.6687, 0.5792], ["O", 0.7621, 0.9944, 0.4943], ["O", 0.6224, 0.6169, 0.4126], ["O", 0.9617, 0.1389, 0.8934], ["O", 0.0862, 0.638, 0.8947], ["Si", 0.7588, 0.4757, 0.9111], ["O", 0.5209, 0.201, 0.9537], ["Si", 0.8404, 0.2164, 0.9072], ["Si", 0.5514, 0.5285, 0.4961], ["Si", 0.1239, 0.3849, 0.8546], ["Si", 0.0656, 0.8173, 0.711], ["O", 0.9977, 0.9856, 0.6172], ["Si", 0.0626, 0.0073, 0.7792], ["Si", 0.7911, 0.528, 0.6572], ["O", 0.5933, 0.3125, 0.7172], ["O", 0.1523, 0.2784, 0.7371], ["Si", 0.0391, 0.362, 0.7223], ["O", 0.9576, 0.77, 0.5847], ["O", 0.4643, 0.4716, 0.6092], ["Si", 0.8921, 0.9244, 0.4956], ["O", 0.3588, 0.6513, 0.654], ["O", 0.5159, 0.4385, 0.5326], ["O", 0.8137, 0.5947, 0.768], ["O", 0.566, 0.0394, 0.4489], ["O", 0.2625, 0.4204, 0.6397], ["Si", 0.5579, 0.4713, 0.854], ["O", 0.0065, 0.4729, 0.8505], ["O", 0.873, 0.3813, 0.4332], ["Si", 0.6618, 0.8499, 0.7898], ["O", 0.7709, 0.9692, 0.6419], ["O", 0.4124, 0.829, 0.988], ["O", 0.0367, 0.717, 0.9645], ["O", 0.6957, 0.5686, 0.4951], ["O", 0.4983, 0.0797, 0.7217], ["O", 0.6288, 0.0018, 0.9815], ["O", 0.1774, 0.0454, 0.8902], ["O", 0.8664, 0.8735, 0.9862], ["O", 0.4535, 0.5742, 0.8463], ["O", 0.5997, 0.9431, 0.8279], ["O", 0.0459, 0.3445, 0.5982], ["O", 0.8831, 0.774, 0.4938], ["O", 0.6555, 0.5105, 0.6743], ["O", 0.793, 0.6307, 0.6223], ["O", 0.0172, 0.932, 0.8187], ["Si", 0.6586, 0.0924, 0.4821], ["Si", 0.8779, 0.1488, 0.7272], ["O", 0.6661, 0.488, 0.8209], ["Si", 0.4382, 0.9729, 0.8292], ["O", 0.3437, 0.271, 0.7867], ["O", 0.8805, 0.5712, 0.6926], ["O", 0.6637, 0.3659, 0.5873], ["Si", 0.3201, 0.7901, 0.6655], ["O", 0.7508, 0.153, 0.9404], ["O", 0.7675, 0.4797, 0.9593], ["O", 0.6288, 0.7125, 0.8009]]}, "definitions": "The barrier for holes is the channel's valence edge less the insulator's, and that for electrons is the insulator's conduction edge less the channel's. By our own rule, the glass's valence edge passes over one filled level for every 20 anions, which in oxides usually puts it 0.2 to 0.7 eV under the highest, and with nitrogen can put it further. Its conduction edge passes over up to as many empty levels that are spread over fewer than ten atoms.", "run_times": ["r²SCAN and HSE06 on the channel's crystal in our DFT code (8 atoms): 120 s on 16 vCPUs (Intel Xeon).", "melt, quench and vibrations of the glass with PET-MAD, 6 runs (117 atoms): 2,438 to 2,602 s each on 4 vCPUs (AMD EPYC).", "r²SCAN relaxation of the glass in our DFT code, 6 runs (117 atoms): 114 to 294 s each on 16 vCPUs (AMD EPYC, Intel Xeon).", "levels of the glass in our DFT code, once with HSE06 and twice with dielectric-dependent PBE0, 6 runs (117 atoms): 205 to 374 s each on 16 vCPUs (AMD EPYC, Intel Xeon).", "melt and quench of the insulator on the channel with PET-MAD, 10 runs (236 atoms): 714 to 3,580 s each on 16 vCPUs (AMD EPYC, Intel Xeon).", "r²SCAN relaxation of the stack in our DFT code, 10 runs (236 atoms): 109 to 450 s each on 16 vCPUs (AMD EPYC, Intel Xeon)."]}